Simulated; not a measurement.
{"material": "amorphous SiO₂/largely crystalline HfO₂ with an oxide layer of 75% Nb and 25% Sn", "family": "dipole layers between amorphous silica and largely crystalline hafnia", "design": {"dopant": "Nb", "codopant": "Sn", "share": 25}, "added_cations_1e14_per_cm2": {"Nb": 5.44, "Sn": 1.81}, "method": "Learned potentials made this structure. NEP89 quenched the two films, and PET-MAD relaxed them, and then, with every mass set to 25 u, melted the middle of the stack at 5000 K, held it at 3200 K for 4.5 ps, cooled it to 1400 K in 9 ps and then to 100 K, and relaxed it. r²SCAN at 500 eV (PAW, Γ point, dipole correction) then relaxed it for up to 12 steps, towards 0.12 eV/Å. Atoms tagged 0 stayed where the potentials put them, and those tagged 2 moved as one body. The undoped stacks' and crystalline oxides' values were calculated beforehand in the DFT code, with the same PAW files. A threshold shift is the vacuum step of a blank, which is the same stack with a layer of HfO₂, less this stack's.", "check_against_measurements": "This method missed its check: for six elements, differences between mean shifts were 0.32 V off, where 0.25 was allowed and predicting no change gives 0.44. That supports a large change's direction, and not its size. The other quantities are unchecked. No measured shift was compared for Nb. No measured shift was compared for Sn.", "limits": "There is no silicon channel, gate metal or fixed charge, and the layer was put at the interface by hand. The potentials have no explicit long-range electrostatics. PET-MAD's energies favour large dipoles more than r²SCAN's do, so it probably exaggerates differences between layers. The slab's free faces can set its gap. The melt's height is fixed by an assumed volume for each oxide, which the added thickness mostly repeats.", "note": "This is one small glass. Its step scatters from glass to glass by 0.6 to 1.2 V, depending on the layer, so only the mean of many is a prediction. A state's shares are as the DFT code divides it among the atoms, and another division would give other shares.", "zero_of_the_shifts": "The blank only adds HfO₂ to HfO₂, which should shift nothing, yet its vacuum step lies 0.26 ± 0.05 V from that of the stack with no layer, for an unknown cause. So the zero of these shifts is unsure by about that much, and those from the blank were mostly more negative than the measured ones. This layer's mean shift is negative from the blank and positive from the stack with no layer, so the calculation doesn't show which way it moves a threshold.", "threshold_shift_of_all_cells_V": {"mean": -0.261, "standard_error": 0.077, "cells": 123, "mean_from_the_stack_with_no_layer": 0.012}, "r2SCAN": {"vacuum_step_hafnia_less_silica_eV": -1.719, "slab_gap_eV": 3.601, "highest_filled_state_shares": {"O": 0.94, "Si": 0.0, "Hf": 0.05, "Nb": 0.01, "Sn": 0.0}, "lowest_empty_state_shares": {"O": 0.44, "Si": 0.0, "Hf": 0.07, "Nb": 0.3, "Sn": 0.18}, "threshold_shift_V": -0.667, "largest_force_left_eV_per_angstrom": 0.089, "dopants": {"Nb": {"effective_coordination_number": 4.57, "oxygen_bond_angstrom": 1.912, "share_of_its_oxygens_on_Si": 0.23, "share_of_its_oxygens_on_Hf": 0.5}, "Sn": {"effective_coordination_number": 4.76, "oxygen_bond_angstrom": 2.007, "share_of_its_oxygens_on_Si": 0.2, "share_of_its_oxygens_on_Hf": 0.5}}, "Si_O_Si_bridges": 44, "oxygens_on_one_Si": 8, "O_O_bonds": 0}, "structure_from_the_learned_potentials": {"cell_angstrom": [10.5, 10.5, 30.0], "elements": "O Si Si Si O O O Si O O O Si Si O Si O Si Si Si O Si O O Si O O O Si Si O O O O O Si O O Si O O Si O O O O Si O O Si O O O O Si O Si O O O Si Si O O Si O O O O O O O O Hf O O Hf O O O O Hf O O Hf Hf O Hf O O O Hf O Hf O O O O O Hf O Hf O O O Hf O O Hf O O Hf Hf O O Hf O O O O Hf Hf O O O O Hf O Hf O O Hf O O O Hf O O O Hf O Hf O O Hf Nb O O Nb O O O O Nb O Sn O O Nb O O O O Sn Nb O Nb O O O O O", "tags": "111000111110010001101110010110011100010110000011001010110000011100100001212122111212211222111112212121112212111121222211221111222212112222221121111111111111111111111111111", "positions_angstrom": [[9.743, 5.429, 17.855], [4.804, 4.975, 12.472], [6.576, 7.172, 9.239], [1.159, 3.825, 6.038], [6.919, 7.622, 6.054], [6.469, 1.469, 6.275], [10.443, 4.104, 9.956], [9.271, 3.604, 10.945], [0.355, 1.102, 14.559], [7.69, 0.742, 11.206], [2.246, 3.655, 16.099], [8.874, 3.632, 6.364], [10.361, 4.846, 8.539], [6.851, 9.124, 14.75], [3.841, 4.795, 5.842], [1.033, 4.197, 7.625], [7.846, 0.888, 6.953], [7.318, 1.577, 9.86], [3.225, 10.162, 10.245], [4.77, 3.497, 5.443], [7.701, 5.921, 11.623], [9.931, 0.844, 10.101], [3.592, 8.858, 11.091], [8.081, 8.376, 6.938], [1.217, 0.791, 8.275], [8.894, 4.88, 11.839], [1.856, 8.238, 7.456], [5.293, 9.373, 14.336], [0.527, 10.439, 9.417], [8.982, 2.022, 6.657], [10.392, 9.069, 8.908], [3.929, 3.728, 9.942], [5.813, 7.874, 10.48], [6.389, 5.241, 12.257], [2.26, 1.358, 7.172], [3.602, 4.779, 7.441], [3.718, 9.927, 8.665], [9.258, 0.944, 11.55], [2.317, 4.683, 5.25], [8.101, 3.008, 9.973], [4.477, 2.469, 10.857], [7.567, 8.204, 8.497], [1.594, 2.268, 6.023], [10.159, 4.002, 5.412], [4.715, 6.122, 5.52], [6.066, 3.047, 6.326], [4.111, 6.247, 11.687], [5.771, 1.912, 10.076], [0.318, 7.854, 7.931], [0.245, 6.421, 8.705], [1.642, 10.096, 10.488], [8.157, 9.908, 6.396], [9.83, 0.037, 19.146], [4.162, 3.597, 8.384], [9.657, 2.453, 12.012], [4.648, 7.797, 11.614], [7.372, 3.883, 5.802], [3.384, 2.216, 7.984], [7.768, 0.681, 8.538], [3.17, 9.232, 7.289], [5.41, 7.195, 6.53], [4.42, 5.164, 14.022], [7.497, 6.075, 10.01], [9.519, 0.238, 14.208], [5.585, 6.609, 8.045], [2.811, 0.039, 6.396], [3.612, 1.103, 10.918], [9.612, 7.793, 6.81], [8.996, 4.578, 7.686], [4.389, 8.449, 6.598], [5.712, 3.369, 7.898], [5.052, 8.377, 13.073], [4.26, 10.405, 24.322], [7.11, 3.491, 19.112], [5.732, 10.406, 22.937], [3.332, 10.254, 20.57], [2.967, 8.663, 24.694], [8.252, 6.904, 22.742], [7.417, 5.05, 16.842], [7.222, 8.633, 21.0], [8.41, 6.977, 17.309], [8.255, 3.405, 22.744], [7.565, 6.651, 19.275], [4.26, 3.406, 24.324], [6.844, 5.158, 23.228], [4.419, 5.087, 20.906], [0.529, 5.077, 19.426], [5.727, 6.907, 22.934], [0.161, 1.655, 24.745], [0.16, 8.657, 24.747], [6.047, 8.558, 19.226], [7.114, 1.715, 21.094], [8.416, 3.357, 20.714], [4.557, 3.678, 18.794], [2.539, 0.823, 16.237], [3.006, 10.407, 22.736], [5.408, 8.654, 24.75], [1.95, 8.581, 20.807], [9.512, 3.405, 24.325], [4.249, 8.998, 15.564], [1.593, 5.16, 23.223], [1.944, 1.726, 21.113], [7.64, 2.12, 17.111], [9.717, 8.88, 20.835], [1.597, 1.658, 23.221], [0.476, 6.909, 22.932], [9.788, 8.338, 17.84], [6.847, 1.656, 23.23], [4.405, 1.56, 20.216], [9.74, 3.269, 19.013], [5.959, 1.738, 18.764], [8.849, 7.026, 20.795], [5.732, 3.407, 22.938], [7.06, 5.034, 21.179], [1.596, 8.658, 23.22], [0.481, 10.407, 22.931], [0.158, 5.157, 24.747], [5.405, 5.157, 24.75], [6.308, 3.37, 14.946], [3.294, 3.334, 20.632], [9.51, 6.906, 24.324], [8.258, 10.4, 22.744], [1.887, 5.121, 21.106], [5.241, 1.211, 16.992], [9.606, 5.072, 20.893], [8.381, 0.009, 20.641], [3.004, 3.408, 22.74], [9.515, 10.404, 24.324], [8.218, 5.158, 24.698], [8.221, 1.658, 24.699], [0.57, 1.648, 19.534], [2.964, 5.162, 24.694], [4.471, 8.626, 20.864], [4.358, 9.764, 18.628], [6.845, 8.656, 23.228], [3.0, 6.916, 22.738], [0.479, 3.408, 22.932], [2.968, 1.659, 24.693], [4.257, 6.908, 24.323], [5.408, 1.656, 24.75], [3.291, 6.853, 20.548], [9.659, 1.7, 20.997], [8.218, 8.656, 24.7], [5.945, 5.19, 19.543], [1.092, 2.121, 15.961], [9.712, 10.376, 12.622], [4.576, 3.363, 12.209], [8.194, 7.867, 14.242], [8.137, 7.284, 12.418], [6.92, 0.011, 19.177], [0.183, 7.024, 19.77], [9.453, 9.241, 14.795], [8.744, 3.69, 17.244], [1.851, 0.04, 19.164], [3.15, 4.532, 17.591], [4.863, 6.857, 19.15], [4.662, 5.474, 16.746], [5.81, 5.115, 15.333], [2.356, 5.966, 18.714], [9.911, 3.421, 15.893], [6.856, 8.21, 17.45], [1.903, 3.376, 19.062], [6.513, 1.45, 15.424], [3.306, 9.803, 17.009], [0.363, 1.588, 17.468], [0.459, 8.916, 19.146], [6.696, 6.59, 14.708], [8.217, 1.121, 14.49], [1.972, 8.682, 17.508], [9.097, 6.802, 15.401], [5.274, 0.48, 14.152]]}, "structure_after_r2SCAN": {"cell_angstrom": [10.5, 10.5, 30.0], "elements": "O Si Si Si O O O Si O O O Si Si O Si O Si Si Si O Si O O Si O O O Si Si O O O O O Si O O Si O O Si O O O O Si O O Si O O O O Si O Si O O O Si Si O O Si O O O O O O O O Hf O O Hf O O O O Hf O O Hf Hf O Hf O O O Hf O Hf O O O O O Hf O Hf O O O Hf O O Hf O O Hf Hf O O Hf O O O O Hf Hf O O O O Hf O Hf O O Hf O O O Hf O O O Hf O Hf O O Hf Nb O O Nb O O O O Nb O Sn O O Nb O O O O Sn Nb O Nb O O O O O", "tags": "111000111110010001101110010110011100010110000011001010110000011100100001212122111212211222111112212121112212111121222211221111222212112222221121111111111111111111111111111", "positions_angstrom": [[10.281, 4.547, 18.247], [4.892, 4.818, 12.574], [6.629, 7.104, 9.234], [1.159, 3.825, 6.038], [6.919, 7.622, 6.054], [6.469, 1.469, 6.275], [10.473, 4.077, 9.945], [9.35, 3.524, 10.961], [0.758, 0.347, 14.862], [7.836, 0.647, 11.249], [2.786, 2.727, 16.537], [8.874, 3.632, 6.364], [10.361, 4.846, 8.539], [7.137, 8.296, 15.07], [3.841, 4.795, 5.842], [1.033, 4.197, 7.625], [7.846, 0.888, 6.953], [7.392, 1.498, 9.923], [3.316, 10.067, 10.282], [4.77, 3.497, 5.443], [7.743, 5.802, 11.582], [10.088, 0.816, 10.189], [3.822, 8.877, 11.25], [8.081, 8.376, 6.938], [1.217, 0.791, 8.275], [8.942, 4.782, 11.858], [1.856, 8.238, 7.456], [5.61, 8.727, 14.653], [0.61, 10.389, 9.431], [8.982, 2.022, 6.657], [10.392, 9.069, 8.908], [4.002, 3.686, 9.955], [5.83, 7.623, 10.548], [6.398, 5.062, 12.059], [2.26, 1.358, 7.172], [3.602, 4.779, 7.441], [3.718, 9.927, 8.665], [9.398, 0.879, 11.633], [2.317, 4.683, 5.25], [8.165, 2.927, 10.017], [4.508, 2.404, 10.859], [7.567, 8.204, 8.497], [1.594, 2.268, 6.023], [10.159, 4.002, 5.412], [4.715, 6.122, 5.52], [6.066, 3.047, 6.326], [4.094, 6.131, 11.952], [5.842, 1.823, 10.167], [0.318, 7.854, 7.931], [0.245, 6.421, 8.705], [1.736, 9.883, 10.44], [8.157, 9.908, 6.396], [10.473, -0.901, 19.547], [4.162, 3.597, 8.384], [9.743, 2.407, 12.066], [4.729, 7.648, 11.749], [7.372, 3.883, 5.802], [3.384, 2.216, 7.984], [7.768, 0.681, 8.538], [3.17, 9.232, 7.289], [5.41, 7.195, 6.53], [4.821, 4.784, 14.196], [7.644, 6.049, 9.963], [9.872, -0.286, 14.278], [5.585, 6.609, 8.045], [2.811, 0.039, 6.396], [3.608, 1.058, 10.89], [9.612, 7.793, 6.81], [8.996, 4.578, 7.686], [4.389, 8.449, 6.598], [5.712, 3.369, 7.898], [5.261, 8.043, 13.232], [4.938, 9.452, 24.723], [7.77, 2.586, 19.52], [6.41, 9.454, 23.338], [3.971, 9.309, 20.941], [3.645, 7.71, 25.095], [8.93, 5.952, 23.143], [7.977, 4.203, 17.119], [7.864, 7.693, 21.396], [8.963, 6.092, 17.574], [8.933, 2.453, 23.145], [8.161, 5.759, 19.64], [4.938, 2.453, 24.725], [7.522, 4.206, 23.629], [5.076, 4.134, 21.31], [1.146, 4.149, 19.796], [6.405, 5.954, 23.336], [0.839, 0.702, 25.146], [0.838, 7.704, 25.148], [6.676, 7.622, 19.605], [7.773, 0.779, 21.491], [9.085, 2.417, 21.112], [5.214, 2.792, 19.139], [3.021, -0.121, 16.602], [3.684, 9.454, 23.137], [6.086, 7.702, 25.151], [2.603, 7.645, 21.171], [10.19, 2.453, 24.726], [4.657, 8.197, 15.894], [2.271, 4.207, 23.624], [2.592, 0.774, 21.496], [8.071, 1.313, 17.459], [10.352, 7.929, 21.233], [2.275, 0.705, 23.622], [1.154, 5.956, 23.333], [10.367, 7.405, 18.244], [7.525, 0.703, 23.631], [5.042, 0.641, 20.593], [10.375, 2.358, 19.392], [6.59, 0.826, 19.158], [9.462, 6.072, 21.17], [6.41, 2.454, 23.338], [7.746, 4.135, 21.577], [2.274, 7.706, 23.621], [1.159, 9.455, 23.332], [0.836, 4.204, 25.148], [6.083, 4.204, 25.151], [6.525, 2.595, 15.219], [3.926, 2.404, 21.028], [10.188, 5.954, 24.725], [8.936, 9.447, 23.145], [2.533, 4.164, 21.492], [5.727, 0.298, 17.445], [10.27, 4.135, 21.291], [9.025, -0.942, 21.037], [3.682, 2.456, 23.141], [10.193, 9.451, 24.724], [8.896, 4.206, 25.099], [8.899, 0.706, 25.1], [1.211, 0.72, 19.895], [3.642, 4.209, 25.095], [5.119, 7.696, 21.272], [4.95, 8.784, 19.013], [7.523, 7.704, 23.628], [3.678, 5.963, 23.139], [1.157, 2.456, 23.333], [3.646, 0.706, 25.094], [4.935, 5.955, 24.724], [6.086, 0.703, 25.151], [3.936, 5.908, 20.946], [10.317, 0.762, 21.375], [8.896, 7.703, 25.101], [6.602, 4.276, 19.954], [1.627, 1.202, 16.313], [9.974, 10.335, 12.664], [4.546, 3.24, 12.248], [8.517, 7.211, 14.426], [8.145, 7.058, 12.538], [7.546, -0.916, 19.567], [0.813, 6.084, 20.156], [9.8, 8.615, 14.498], [9.277, 2.866, 17.636], [2.509, -0.875, 19.487], [3.784, 3.614, 17.967], [5.486, 5.915, 19.554], [5.138, 4.668, 16.996], [6.177, 4.375, 15.475], [2.99, 5.029, 19.114], [10.433, 2.543, 16.308], [7.41, 7.295, 17.792], [2.549, 2.438, 19.447], [6.908, 0.737, 15.839], [3.813, 8.901, 17.449], [0.912, 0.678, 17.829], [1.066, 7.962, 19.508], [7.321, 5.604, 14.761], [8.571, 0.454, 14.826], [2.532, 7.709, 17.926], [9.541, 6.311, 15.682], [5.642, -0.17, 14.601]]}, "run_times": ["melt and quench of 2 cells with the learned potential PET-MAD, 64 runs (171 atoms): 3,361 to 6,929 s each on 4 vCPUs (AMD EPYC, Intel Xeon).", "r²SCAN relaxation, 128 runs (171 atoms): 155 to 892 s each on 16 vCPUs (AMD EPYC, Intel Xeon).", "HSE06 single point, 4 runs (171 atoms): 633 to 824 s each on 16 vCPUs (AMD EPYC, Intel Xeon)."]}